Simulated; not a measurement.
{"material": "amorphous SiO₂/largely crystalline HfO₂ with an oxide layer of 75% Y and 25% Mg", "family": "dipole layers between amorphous silica and largely crystalline hafnia", "design": {"dopant": "Mg", "codopant": "Y", "share": 75}, "added_cations_1e14_per_cm2": {"Mg": 1.81, "Y": 5.44}, "method": "Learned potentials made this structure. NEP89 quenched the two films, and PET-MAD relaxed them, and then, with every mass set to 25 u, melted the middle of the stack at 5000 K, held it at 3200 K for 4.5 ps, cooled it to 1400 K in 9 ps and then to 100 K, and relaxed it. r²SCAN at 500 eV (PAW, Γ point, dipole correction) then relaxed it for up to 12 steps, towards 0.12 eV/Å. Atoms tagged 0 stayed where the potentials put them, and those tagged 2 moved as one body. The undoped stacks' and crystalline oxides' values were calculated beforehand in the DFT code, with the same PAW files. A threshold shift is the vacuum step of a blank, which is the same stack with a layer of HfO₂, less this stack's.", "check_against_measurements": "This method missed its check: for six elements, differences between mean shifts were 0.32 V off, where 0.25 was allowed and predicting no change gives 0.44. That supports a large change's direction, and not its size. The other quantities are unchecked. Measured with Y alone, in other stacks: −0.14 V for 0.1 nm of its oxide, and −0.22 V for 0.7 nm (Zheng et al., IEEE Transactions on Electron Devices, 2022).", "limits": "There is no silicon channel, gate metal or fixed charge, and the layer was put at the interface by hand. The potentials have no explicit long-range electrostatics. PET-MAD's energies favour large dipoles more than r²SCAN's do, so it probably exaggerates differences between layers. The slab's free faces can set its gap. The melt's height is fixed by an assumed volume for each oxide, which the added thickness mostly repeats.", "note": "This is one small glass. Its step scatters from glass to glass by 0.6 to 1.2 V, depending on the layer, so only the mean of many is a prediction. A state's shares are as the DFT code divides it among the atoms, and another division would give other shares.", "zero_of_the_shifts": "The blank only adds HfO₂ to HfO₂, which should shift nothing, yet its vacuum step lies 0.26 ± 0.05 V from that of the stack with no layer, for an unknown cause. So the zero of these shifts is unsure by about that much, and those from the blank were mostly more negative than the measured ones.", "threshold_shift_of_all_cells_V": {"mean": -0.417, "standard_error": 0.074, "cells": 127, "mean_from_the_stack_with_no_layer": -0.151}, "r2SCAN": {"vacuum_step_hafnia_less_silica_eV": -1.42, "slab_gap_eV": 4.161, "highest_filled_state_shares": {"O": 0.94, "Si": 0.0, "Hf": 0.05, "Y": 0.01, "Mg": 0.0}, "lowest_empty_state_shares": {"O": 0.43, "Si": 0.0, "Hf": 0.57, "Y": 0.01, "Mg": 0.0}, "threshold_shift_V": -0.438, "largest_force_left_eV_per_angstrom": 0.261, "dopants": {"Mg": {"effective_coordination_number": 3.96, "oxygen_bond_angstrom": 2.011, "share_of_its_oxygens_on_Si": 0.29, "share_of_its_oxygens_on_Hf": 0.57}, "Y": {"effective_coordination_number": 5.29, "oxygen_bond_angstrom": 2.294, "share_of_its_oxygens_on_Si": 0.35, "share_of_its_oxygens_on_Hf": 0.62}}, "Si_O_Si_bridges": 42, "oxygens_on_one_Si": 12, "O_O_bonds": 0}, "structure_from_the_learned_potentials": {"cell_angstrom": [10.5, 10.5, 29.0], "elements": "O O Si O Si O O O O O Si Si O O O O O O O Si O O Si O O O O O Si O O O O Si O Si O Si O O Si O O O Si O O O Si O Si Si Si Si Si O O O O O O O O O Si Si Si Si O Si O Si Hf O O O Hf Hf O O O O O O Hf Hf O O O O O O O O O O O O O O O Hf Hf O O Hf Hf O O Hf Hf O O O Hf O O Hf Hf Hf O Hf O O O O O Hf O O Hf Hf O Hf O O O O Hf Hf O O Hf Hf O O O O O Y O Y Y Mg O Mg O Y O Y Y O O", "tags": "0001001101111000001110110011010100000101011001001011111111001111100000001122122121212221211112212222221121111222212211221121211222112111121211121111111111111111111", "positions_angstrom": [[3.497, 2.172, 6.4], [4.709, 10.22, 8.727], [0.591, 2.062, 8.762], [7.409, 2.553, 9.492], [2.102, 1.363, 6.41], [1.678, 7.81, 5.302], [0.765, 2.199, 10.354], [3.01, 3.581, 10.806], [9.574, 1.588, 8.418], [8.631, 0.461, 10.612], [6.899, 4.021, 9.906], [9.435, 5.212, 11.564], [5.614, 3.997, 10.912], [1.025, 2.388, 5.744], [9.637, 4.157, 6.493], [4.038, 8.484, 5.954], [7.383, 0.137, 8.369], [5.687, 0.768, 6.56], [4.897, 8.398, 10.664], [4.153, 4.573, 11.365], [10.257, 5.978, 10.376], [10.448, 8.305, 9.035], [4.501, 1.003, 9.699], [8.1, 4.622, 10.837], [1.365, 6.654, 7.682], [8.922, 6.267, 8.113], [8.226, 7.611, 10.317], [2.35, 7.916, 9.966], [2.509, 8.99, 6.06], [8.492, 9.11, 12.487], [2.26, 10.498, 5.535], [3.046, 1.06, 10.418], [4.19, 7.248, 8.33], [8.236, 1.189, 9.237], [9.948, 6.637, 5.767], [6.011, 10.142, 7.701], [7.526, 5.428, 6.073], [3.89, 7.392, 9.894], [5.747, 3.474, 6.474], [5.793, 9.496, 12.976], [4.978, 2.168, 7.014], [8.945, 6.473, 12.594], [10.17, 4.315, 12.643], [4.911, 2.234, 8.657], [9.001, 5.64, 6.621], [6.52, 7.199, 12.335], [5.216, 6.1, 6.434], [1.629, 1.094, 7.958], [2.167, 2.25, 11.17], [0.963, 3.523, 8.121], [5.211, 8.15, 12.244], [9.461, 7.052, 9.415], [5.322, 0.502, 12.548], [8.207, 1.248, 18.853], [8.035, 7.68, 11.938], [3.977, 5.978, 10.625], [3.933, 4.685, 12.98], [6.065, 1.686, 13.302], [6.573, 4.87, 8.527], [2.074, 9.091, 7.612], [0.344, 10.172, 11.938], [5.506, 0.797, 10.956], [1.93, 2.14, 12.757], [6.824, 0.648, 18.165], [9.271, 0.01, 12.037], [6.244, 4.941, 6.92], [4.938, 7.596, 6.962], [1.471, 7.997, 8.608], [6.199, 8.6, 7.234], [1.042, 6.544, 6.083], [1.518, 5.007, 5.8], [0.704, 3.779, 6.519], [0.967, 8.654, 15.903], [9.17, 3.218, 14.977], [6.587, 6.613, 21.883], [10.087, 4.09, 21.693], [6.5, 4.406, 19.308], [8.337, 5.498, 22.175], [8.332, 9.377, 23.629], [8.246, 0.223, 20.102], [6.587, 4.089, 21.691], [8.212, 2.822, 19.286], [3.086, 6.612, 21.884], [3.375, 1.086, 18.103], [4.836, 5.499, 22.175], [1.335, 0.25, 22.161], [8.34, 6.938, 23.695], [5.915, 5.873, 17.949], [10.086, 1.37, 21.875], [4.996, 8.234, 19.761], [1.609, 2.919, 18.998], [1.03, 7.262, 14.346], [1.549, 4.624, 15.053], [4.834, 9.378, 23.633], [4.836, 6.937, 23.698], [0.794, 5.594, 19.928], [6.584, 9.341, 21.679], [4.834, 4.124, 23.644], [10.086, 6.616, 21.873], [4.834, 1.682, 23.69], [10.087, 9.344, 21.677], [6.587, 8.088, 23.266], [1.918, 4.028, 16.889], [4.629, 0.356, 20.122], [3.086, 9.339, 21.679], [6.268, 5.32, 15.976], [10.087, 4.127, 19.547], [10.365, 4.284, 17.549], [8.389, 5.252, 19.894], [1.335, 5.498, 22.174], [10.087, 8.086, 23.26], [1.337, 4.124, 23.646], [1.336, 1.682, 23.692], [2.913, 8.749, 15.166], [3.086, 8.087, 23.266], [3.085, 1.365, 21.874], [5.178, 6.99, 15.33], [5.174, 1.907, 17.315], [10.086, 2.832, 23.273], [6.586, 2.831, 23.271], [8.155, 5.574, 15.862], [4.731, 9.016, 15.722], [8.335, 4.124, 23.647], [8.207, 8.158, 19.213], [3.084, 4.088, 21.69], [4.816, 5.385, 20.092], [5.137, 0.494, 15.877], [4.834, 0.249, 22.159], [1.331, 6.937, 23.695], [6.586, 1.365, 21.877], [1.08, 1.057, 17.95], [3.298, 2.11, 19.902], [8.336, 1.682, 23.694], [4.078, 6.66, 18.72], [1.748, 0.427, 19.971], [10.392, 7.447, 17.016], [0.651, 10.232, 14.738], [1.335, 9.377, 23.632], [6.74, 9.263, 19.591], [8.336, 0.252, 22.16], [2.37, 7.712, 19.316], [1.491, 9.636, 17.662], [3.232, 9.502, 19.286], [3.086, 2.831, 23.269], [3.884, 3.159, 16.319], [6.681, 3.518, 17.301], [4.273, 8.701, 17.543], [8.97, 1.202, 13.108], [6.108, 3.863, 14.64], [3.062, 6.324, 14.428], [9.578, 1.119, 17.983], [10.0, 5.528, 14.592], [2.055, 9.63, 13.045], [7.655, 2.618, 13.844], [3.776, 7.792, 12.885], [8.644, 3.722, 16.738], [1.3, 2.1, 16.288], [4.265, 2.72, 14.155], [3.012, 5.69, 17.259], [10.413, 7.553, 19.14], [0.258, 1.962, 14.205], [4.992, 2.905, 19.208], [3.812, 0.533, 13.141]]}, "structure_after_r2SCAN": {"cell_angstrom": [10.5, 10.5, 29.0], "elements": "O O Si O Si O O O O O Si Si O O O O O O O Si O O Si O O O O O Si O O O O Si O Si O Si O O Si O O O Si O O O Si O Si Si Si Si Si O O O O O O O O O Si Si Si Si O Si O Si Hf O O O Hf Hf O O O O O O Hf Hf O O O O O O O O O O O O O O O Hf Hf O O Hf Hf O O Hf Hf O O O Hf O O Hf Hf Hf O Hf O O O O O Hf O O Hf Hf O Hf O O O O Hf Hf O O Hf Hf O O O O O Y O Y Y Mg O Mg O Y O Y Y O O", "tags": "0001001101111000001110110011010100000101011001001011111111001111100000001122122121212221211112212222221121111222212211221121211222112111121211121111111111111111111", "positions_angstrom": [[3.497, 2.172, 6.4], [4.709, 10.22, 8.727], [0.591, 2.062, 8.762], [7.411, 2.544, 9.5], [2.102, 1.363, 6.41], [1.678, 7.81, 5.302], [0.803, 2.224, 10.351], [3.03, 3.692, 10.715], [9.574, 1.588, 8.418], [8.675, 0.453, 10.602], [6.912, 4.02, 9.89], [9.487, 5.192, 11.471], [5.636, 3.998, 10.888], [1.025, 2.388, 5.744], [9.637, 4.157, 6.493], [4.038, 8.484, 5.954], [7.383, 0.137, 8.369], [5.687, 0.768, 6.56], [4.964, 8.455, 10.637], [4.196, 4.631, 11.324], [10.305, 5.982, 10.307], [10.448, 8.305, 9.035], [4.524, 1.007, 9.691], [8.132, 4.634, 10.78], [1.365, 6.654, 7.682], [8.922, 6.267, 8.113], [8.243, 7.613, 10.285], [2.37, 7.944, 9.967], [2.509, 8.99, 6.06], [8.594, 9.089, 12.458], [2.26, 10.498, 5.535], [3.091, 1.136, 10.416], [4.19, 7.248, 8.33], [8.236, 1.189, 9.237], [9.948, 6.637, 5.767], [6.011, 10.142, 7.701], [7.526, 5.428, 6.073], [3.927, 7.452, 9.891], [5.747, 3.474, 6.474], [5.882, 9.532, 12.998], [4.978, 2.168, 7.014], [9.024, 6.455, 12.516], [10.276, 4.29, 12.496], [4.911, 2.234, 8.657], [9.001, 5.64, 6.621], [6.586, 7.228, 12.302], [5.216, 6.1, 6.434], [1.629, 1.094, 7.958], [2.226, 2.349, 11.132], [0.963, 3.523, 8.121], [5.29, 8.195, 12.213], [9.473, 7.053, 9.389], [5.35, 0.522, 12.507], [8.514, 1.351, 18.52], [8.102, 7.672, 11.903], [4.069, 6.048, 10.611], [4.027, 4.751, 12.929], [6.08, 1.766, 13.165], [6.573, 4.87, 8.527], [2.074, 9.091, 7.612], [0.408, 10.315, 12.041], [5.553, 0.741, 10.91], [2.1, 2.309, 12.732], [7.113, 0.9, 17.771], [9.306, 0.03, 12.036], [6.244, 4.941, 6.92], [4.938, 7.596, 6.962], [1.471, 7.997, 8.608], [6.199, 8.6, 7.234], [1.042, 6.544, 6.083], [1.518, 5.007, 5.8], [0.704, 3.779, 6.519], [1.217, 8.712, 15.937], [9.338, 3.251, 14.842], [6.81, 6.742, 21.572], [10.31, 4.22, 21.383], [6.765, 4.565, 19.038], [8.559, 5.627, 21.865], [8.555, 9.506, 23.318], [8.387, 0.349, 19.775], [6.809, 4.218, 21.381], [8.603, 2.955, 18.887], [3.309, 6.742, 21.574], [3.628, 1.392, 17.855], [5.058, 5.628, 21.864], [1.558, 0.38, 21.85], [8.562, 7.067, 23.385], [6.249, 6.044, 17.702], [10.308, 1.499, 21.564], [5.124, 8.304, 19.697], [1.821, 3.092, 18.756], [1.249, 7.422, 14.287], [1.787, 4.774, 14.856], [5.056, 9.507, 23.322], [5.059, 7.067, 23.388], [1.088, 5.697, 19.702], [6.806, 9.47, 21.369], [5.057, 4.253, 23.334], [10.309, 6.745, 21.563], [5.057, 1.812, 23.379], [10.309, 9.473, 21.367], [6.81, 8.217, 22.955], [2.188, 4.215, 16.667], [4.908, 0.484, 19.804], [3.309, 9.468, 21.368], [6.546, 5.485, 15.724], [10.468, 4.205, 19.256], [10.638, 4.514, 17.267], [8.713, 5.464, 19.582], [1.558, 5.628, 21.863], [10.309, 8.215, 22.95], [1.56, 4.254, 23.335], [1.558, 1.811, 23.381], [3.223, 8.758, 15.242], [3.309, 8.216, 22.956], [3.308, 1.494, 21.563], [5.527, 7.213, 15.149], [5.432, 2.112, 17.082], [10.309, 2.961, 22.963], [6.808, 2.96, 22.961], [8.437, 5.697, 15.639], [5.061, 9.235, 15.505], [8.557, 4.253, 23.337], [8.067, 8.287, 18.873], [3.307, 4.218, 21.38], [5.046, 5.49, 19.781], [5.28, 0.773, 15.596], [5.057, 0.378, 21.849], [1.554, 7.066, 23.385], [6.808, 1.495, 21.567], [1.407, 1.191, 17.66], [3.564, 2.304, 19.641], [8.558, 1.811, 23.383], [4.444, 6.839, 18.442], [1.993, 0.602, 19.698], [10.486, 7.773, 17.08], [0.854, 10.271, 14.789], [1.557, 9.506, 23.321], [6.679, 9.508, 19.179], [8.558, 0.381, 21.85], [2.722, 7.793, 18.862], [2.036, 9.853, 17.416], [3.423, 9.591, 19.092], [3.308, 2.96, 22.959], [4.119, 3.407, 16.154], [6.916, 3.712, 17.083], [5.078, 9.101, 17.463], [8.95, 1.183, 13.119], [6.276, 3.968, 14.484], [3.312, 6.431, 14.472], [9.903, 1.103, 17.71], [10.24, 5.534, 14.391], [2.11, 9.491, 13.048], [7.709, 2.659, 13.788], [3.851, 7.84, 12.824], [8.884, 3.855, 16.588], [1.583, 2.294, 16.029], [4.298, 2.784, 14.05], [3.325, 5.925, 16.845], [10.036, 7.507, 19.111], [0.359, 1.916, 14.064], [5.304, 3.044, 19.02], [3.835, 0.455, 13.074]]}, "run_times": ["melt and quench of 2 cells with the learned potential PET-MAD, 64 runs (163 atoms): 2,088 to 6,359 s each on 4 vCPUs (AMD EPYC, Intel Xeon).", "r²SCAN relaxation, 127 runs (163 atoms): 118 to 863 s each on 16 vCPUs (AMD EPYC, Intel Xeon).", "HSE06 single point, 4 runs (163 atoms): 732 to 803 s each on 16 vCPUs (AMD EPYC, Intel Xeon)."]}